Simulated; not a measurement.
{"formula": "RbCaBiBr6", "space_group": "P312", "property": "band gap", "method": {"name": "HSE06, without phonons or spin–orbit coupling, but for the values that name the coupling", "program": "dft", "known_error": "In our tests on 56 compounds of Tl, Pb or Bi, HSE06 without spin–orbit coupling missed the measured gap by 0.5 eV on average, and was usually too wide."}, "notes": ["HSE06's band edges were sought on its k-mesh, at points where the ground state's bands lie at or near their edges, and where its own levels pointed to a narrower gap. So a place that symmetry doesn't fix is usually taken from those bands, and is only rough.", "The change that spin–orbit coupling makes to the gap is from HSE06 made self-consistent with it.", "In our tests on 16 gaps under 4 eV, HSE06 with the coupling was 0.2 eV narrower than measured on average, and it can be 1 eV narrower in an ionic crystal.", "Coordinates of k are in the reciprocal axes of the conventional cell."], "structure": {"cell": {"a": 7.457, "c": 7.11}, "sites": [["Rb", "1a", 0, 0, 0], ["Ca", "1d", "1/3", "2/3", 0.5], ["Bi", "1f", "2/3", "1/3", 0.5], ["Br", "6l", 0.3758, 0.0017, 0.7344]], "relaxed_in": "r²SCAN+rVV10", "starting_structure": "a calculated one from the Alexandria database"}, "values": {"band_gap_eV": 4.35, "gap_type": "direct", "valence_top_at": "near k = (0.33, 0.33, 0.25)", "conduction_bottom_at": "near k = (0.33, 0.33, 0.25)", "least_direct_gap_eV": 4.35, "band_gap_with_spin_orbit_eV": 3.2, "least_direct_gap_with_spin_orbit_eV": 3.2}, "ground_state": {"method": "r²SCAN+rVV10", "program": "dft", "energy_above_hull_meV_per_atom": 17, "band_gap_eV": 3.86, "band_gap_with_spin_orbit_eV": 2.75, "magnetic_order": "none"}, "run_times": {"this_property": ["HSE06 single point with band energies, 2 runs (9 atoms): 17 s (12 k-points, bands at 4 k-points) and 21 s (3×3×3 k-mesh, bands at 5 k-points) on 16 vCPUs (AMD EPYC).", "HSE06+SOC single point with band energies (9 atoms, 12 k-points, bands at 4 k-points): 2.0 min on 16 vCPUs (AMD EPYC).", "Together these used 43 vCPU-minutes."]}}